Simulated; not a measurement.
{"formula": "Mg3CdTe4", "space_group": "P-4m2", "property": "refractive index and optical absorption", "method": {"name": "r²SCAN+rVV10 by independent particles, moved to HSE06's gap, without excitons, local fields, phonons or spin–orbit coupling", "program": "dft", "known_error": "In our tests on 54 crystals with direct gaps over 1.2 eV, it missed the refractive index measured below the gap by 3% on average, while Abbe numbers were about a quarter too high, and absorption near the edge was often only half the measured."}, "notes": ["The onsets share the error of HSE06's gap. In our tests on 150 semiconductors to which it gave 1 to 4 eV, HSE06 missed the measured gap by 0.3 eV on average, and was up to about 1 eV too narrow in ionic ones.", "The remaining notes are on the crystal's structure and ground state.", "The gap in r²SCAN+rVV10 is typically 20 to 30% too narrow, by our tests.", "With spin–orbit coupling a gap in r²SCAN+rVV10 is usually too narrow, so it needn't be nearer the real one than the gap without."], "caution": "Some of these results are doubtful; see the notes after them.", "structure": {"cell": {"a": 4.57, "c": 12.902}, "sites": [["Mg", "1a", 0, 0, 0], ["Mg", "2f", 0.5, 0.5, 0.2482], ["Cd", "1d", 0, 0, 0.5], ["Te", "2g", 0, 0.5, 0.1242], ["Te", "2g", 0, 0.5, 0.6286]], "relaxed_in": "r²SCAN+rVV10", "starting_structure": "a calculated one, made by putting other elements into a structure from the Materials Project or the Crystallography Open Database and relaxing it with the learned potential PET-OMat"}, "values": {"refractive_index_at_long_wavelengths": 2.36, "electronic_permittivity": 5.57, "refractive_index_at_589_nm": 2.54, "refractive_index_at_589_nm_by_polarisation": {"across c": 2.54, "along c": 2.53}, "birefringence_at_long_wavelengths": 0.001, "birefringence_at_589_nm": 0.004, "abbe_number": 9.4, "onset_of_direct_absorption_at_1_per_μm_eV": 2.81, "onset_above_band_gap_eV": 0.04, "onset_of_direct_absorption_at_10_per_μm_eV": 3.55, "direct_absorption_at_589_nm_per_μm": 0, "efficiency_of_an_ideal_solar_cell_0.5_μm_thick_by_direct_absorption_percent": 6.8}, "ground_state": {"method": "r²SCAN+rVV10", "program": "dft", "energy_above_hull_meV_per_atom": 2, "magnetic_order": "none"}, "notes_on_the_results": {"notes": ["Every transition is moved up by 0.32 eV, which makes the least direct gap 2.77 eV, as in HSE06. That is also its band gap.", "The transition across r²SCAN+rVV10's least direct gap, at Γ, is allowed: its Kane energy 2|p|²/m is 7.7 eV, as a mean over polarisations (12 across c and 0.00 along c). That is summed over the 2 transitions within about 0.03 eV of the lowest. Another strong transition lies only 0.05 eV higher, and isn't counted.", "The polarisations' onsets lie close together: their spread, from where one reaches 1 per μm to where all do, is 0.05 eV.", "Up to 10 eV, the mean ε₂, smoothed, has peaks of 16 at 5.4 eV and 9.2 at 6.8 eV.", "Sunlight (AM1.5G) offers 3.3 mA/cm² above the band gap of 2.77 eV, of which a film 500 nm thick on a mirror, with no reflection at its front, absorbs 3.0. With only the radiative loss of a perfect absorber with that gap, a film's efficiency would be 6.8%.", "Spin–orbit coupling, which is left out, narrows the least direct gap by 0.28 eV, and may move the onsets by as much. The Abbe number would be lower, with the edge so near to blue light."]}, "run_times": {"this_property": ["HSE06 single point with band energies (8 atoms, 36 k-points, bands at 2 k-points): 42 s on 16 vCPUs (Intel Xeon).", "r²SCAN+rVV10 single point with independent-particle optics, 2 runs (8 atoms, 72 k-points): 15 s (1 k-point for the optics, 17 empty bands) and 72 s (47 empty bands) on 4 vCPUs (AMD EPYC).", "Together these used 17 vCPU-minutes."]}}